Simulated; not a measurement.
{"title": "The binding of Cl–O pairs in Ru", "host": {"structure": "hexagonal close-packed", "space_group": "P6_3/mmc (194)", "sites_in_the_supercell": 96, "its_shortest_side_Å": 10.8}, "method": "Plane-wave PAW DFT in VASP 6.6.1, at 0 K and with no zero-point energy, in one periodic supercell of the ideal crystal. The learned potential PET-MAD proposed starts, and r²SCAN relaxed them. PBEsol and RPBE are single points on those structures, scaled to each one's own volume, and might themselves prefer others. All three share r²SCAN's corrections for a denser k-mesh and for elastic images. Relaxations were at a fixed lattice, at 420 eV on a 3×3×2 shifted mesh. The pairs' began shaken, and any symmetry that they nearly ended with was then made exact. The guests' values are from final single points at 500 eV, on a 4×4×4 shifted mesh, with Gaussian smearing of 0.2 eV extrapolated to none. The denser mesh is 6×6×6 shifted, with r²SCAN's density held, so VASP warns of its stress and forces, which aren't used. The ratios of the host's axes are r²SCAN's in our DFT code, another code. The potential relaxed 54 placings of the pair, and r²SCAN 5 of those: the nearest few, and the potential's lowest. So a lower form, or a bound one further apart, can have been missed. Of the forms that the potential's lowest led to, 2 lay over 0.12 eV above r²SCAN's lowest at the relaxations' settings, and went no further. Sites are compared without the correction for images, with a replaced atom going to the bulk. No run with a guest had spin.", "definitions": "A binding energy is the total energy of the two lone guests' cells, less that of the pair's cell and the perfect one, so it's positive where they attract. It's corrected for each cell's elastic energy with its periodic images, by point dipoles in an anisotropic continuum, from r²SCAN's stresses and stiffness in all three methods. Each guest is on the site that r²SCAN found lowest for it alone, of those listed as tried, and may shift in a pair. Only the lowest place of each sort is given, and another, such as a second kind of void, can lie within 0.03 eV. The host lacks only the atoms that the guests replace. No further vacancy, antisite or third guest takes part, and nothing precipitates, though any of those may lie far lower. Spins are collinear, with no spin–orbit coupling. A relaxation volume is that by which the free crystal would swell, and a moment is that in the atom's own sphere. A guest's neighbours are the host's atoms up to 0.35 Å beyond its nearest. A lone guest's offset of under 0.1 Å from its site may only be left from a shaken start.", "lab_check": "Pairs of a substitutional and an interstitial guest missed our mark against measurements. For O with Ti, V and Ta in Nb, r²SCAN binds too weakly by 0.19, 0.14 and 0.24 eV (27, 25 and 80%), so its mean error is 37% of their mean binding, where the mark was 30%. The signs and the order are right. Those measurements (Lauf and Altstetter, Acta Metall. 27, 1979) rest on a model of trapping in alloys of a few per cent. No other host, and no interstitial but O, was checked.", "known_errors": "The cell's size is probably the largest error. Going from 108 to 256 atoms moved r²SCAN's binding energy of the closest pair by 0.004 eV (2%) for Al–Al in Cu and 0.005 (10%) for Cu–Cu in Al, but by 0.08 (48%) for Ti–O in Al, whose greatest fell by 0.06 (60%). So one of under about 0.1 eV may be the cell's, even where the methods agree. Relaxing at the coarser settings can leave 0.02 eV, which is 20% of a weak binding of 0.1 eV. In five cases, denser meshes moved r²SCAN's by up to 0.024 eV (at most 14% of a case's largest), and the other two methods', with the shared correction, by up to 0.04 (at most 42%). In two, a higher cutoff with harder datasets moved them by up to 0.008 eV (5%). Those tests moved a lone guest's relaxation volume by up to 1.3 Å³ (20%). A harder search with the same potential, from another seed, found no lower pair in 6 of 6 cases. All these tests were in Al or Cu, but for one of the self-consistent mesh in Mo. Halving the smearing moves a binding energy by 0.005 eV on average (5% of a weak one), and by up to 0.025. No second code has repeated these values.", "host's_volume_per_atom_Å³": {"r²SCAN": 13.56, "PBEsol": 13.33, "RPBE": 13.97}, "lone_guests_in_r²SCAN": {"Cl": {"site": "off-centre in a vacancy of Ru", "other_sites_tried_eV_above_it": {"between the sites": 3.17}, "neighbours_Å": "3 Ru at 2.30", "off_its_site_Å": 0.55, "Bader_charge": -0.47, "relaxation_volume_Å³": 4.3, "principal_elastic_dipoles_eV": [8.0, 8.0, 11.4]}, "O": {"site": "between the sites", "other_sites_tried_eV_above_it": {"off-centre in a vacancy of Ru": 0.26}, "neighbours_Å": "1 Ru at 1.88, 3 Ru at 1.91", "Bader_charge": -0.96, "relaxation_volume_Å³": 11.0, "principal_elastic_dipoles_eV": [19.2, 19.2, 32.4]}}, "pairs": [{"distance_Å": 2.18, "binding_energy_eV": {"r²SCAN": 1.428, "PBEsol": 1.502, "RPBE": 1.404}, "of_which_the_corrections_eV": {"for_images": 0.012, "to_the_densest_mesh": -0.028}, "r²SCAN": {"shared_neighbours": 0, "change_in_relaxation_volume_Å³": -2.1, "host's_largest_move_Å": 0.16, "Cl": {"neighbours_Å": "3 Ru at 2.20", "off_its_site_Å": 0.81, "Bader_charge": -0.38}, "O": {"neighbours_Å": "3 Ru at 1.90", "Bader_charge": -0.89}}}, {"distance_Å": 3.02, "binding_energy_eV": {"r²SCAN": 0.308, "PBEsol": 0.252, "RPBE": 0.273}, "of_which_the_corrections_eV": {"for_images": 0.043, "to_the_densest_mesh": -0.023}, "r²SCAN": {"shared_neighbours": 0, "change_in_relaxation_volume_Å³": 0.1, "host's_largest_move_Å": 0.38, "Cl": {"neighbours_Å": "3 Ru at 2.30", "off_its_site_Å": 0.59, "Bader_charge": -0.49}, "O": {"neighbours_Å": "1 Ru at 1.88, 2 Ru at 1.91, 1 Ru at 1.93", "Bader_charge": -0.97}}}, {"distance_Å": 4.22, "binding_energy_eV": {"r²SCAN": 0.287, "PBEsol": 0.317, "RPBE": 0.198}, "of_which_the_corrections_eV": {"for_images": 0.019, "to_the_densest_mesh": -0.028}, "r²SCAN": {"shared_neighbours": 1, "change_in_relaxation_volume_Å³": -2.3, "host's_largest_move_Å": 0.65, "Cl": {"neighbours_Å": "1 Ru at 2.32, 2 Ru at 2.33, 1 Ru at 2.40", "off_its_site_Å": 0.51, "Bader_charge": -0.52}, "O": {"neighbours_Å": "1 Ru at 1.89, 2 Ru at 1.93, 1 Ru at 1.95", "Bader_charge": -0.95}}}], "greatest_binding_energy_of_these_eV": {"r²SCAN": 1.428, "PBEsol": 1.502, "RPBE": 1.404}, "the_methods'_agreement": {"the_closest_form": "attracts in r²SCAN, PBEsol and RPBE", "each_method's_lowest_form": "attracts in r²SCAN, PBEsol and RPBE", "methods_that_prefer_another_form_than_r²SCAN's_by_over_0.02_eV": "none"}, "pairing_constant": {"about": "The number of pairs over the product of the lone guests' numbers, all three counted per host atom, in a dilute solution at equilibrium. It's summed over the listed forms that bind, each by its number of orientations, and has no vibrational or magnetic entropy, so it's good only to an order of magnitude at best. It's less sure where a lone guest rattles on its site, as F does in Cu, whose 24 orientations could as well count as one. The guests may not move fast enough to reach it.", "log10_at_100_°C": {"r²SCAN": 19.0, "PBEsol": 20.0, "RPBE": 18.7}, "log10_at_400_°C": {"r²SCAN": 10.4, "PBEsol": 10.9, "RPBE": 10.2}}, "atoms_near_r²SCAN's_lowest_pair_Å": "Cl 0.00 0.00 0.00; O 0.00 0.00 2.18; Ru 1.47 -0.85 3.04; Ru 0.00 1.70 3.04; Ru -1.47 -0.85 3.04; Ru 1.47 -0.85 -1.40; Ru 0.00 1.70 -1.40; Ru -1.47 -0.85 -1.40; Ru -1.40 2.41 0.81; Ru 1.39 -2.41 0.81; Ru 2.79 0.00 0.81; Ru 1.39 2.41 0.81; Ru -2.79 0.00 0.81; Ru -1.39 -2.41 0.81; Ru 0.00 0.00 5.11; Ru 2.72 1.57 2.94; Ru -2.72 1.57 2.94; Ru 0.00 -3.14 2.94", "doubts": ["Some of these results are doubtful; see the notes after them."], "notes_on_the_results": {"doubts": ["Alone, Cl is in effect an interstitial bound to a vacancy, so part of a binding may be to the vacancy.", "r²SCAN's binding energy is still +0.29 eV in the farthest form, so further shells, and the guests' periodic images, may matter too."]}, "run_times": ["a reference's energy against its size, by r²SCAN in VASP (2 atoms): 155 s on 32 vCPUs (AMD EPYC).", "a reference's energy against its size, by PBEsol in VASP (2 atoms): 89 s on 32 vCPUs (AMD EPYC).", "a reference's energy against its size, by RPBE in VASP (2 atoms): 108 s on 32 vCPUs (AMD EPYC).", "a relaxation by r²SCAN at the quick settings, in VASP, 16 runs (96 to 97 atoms): 1,445 to 8,890 s each on 32 vCPUs (AMD EPYC, Intel Xeon).", "the strained host, for its stiffness, by r²SCAN in VASP, 6 runs (2 atoms): 556 to 1,048 s each on 32 vCPUs (AMD EPYC).", "tests of the perfect cell for a distortion and a moment, by r²SCAN in VASP (96 atoms): 9,716 s on 32 vCPUs (AMD EPYC).", "a single point by r²SCAN at the final settings, and on a denser mesh with its density held, in VASP, 9 runs (96 to 97 atoms): 3,506 to 19,966 s each on 32 vCPUs (AMD EPYC, Intel Xeon).", "a search with the learned potential PET-MAD, 9 runs: 31 to 233 s each on 8 vCPUs (AMD EPYC, Intel Xeon).", "a single point by PBEsol at the final settings, in VASP, 6 runs (96 to 97 atoms): 826 to 2,259 s each on 32 vCPUs (AMD EPYC, Intel Xeon).", "a single point by RPBE at the final settings, in VASP, 6 runs (96 to 97 atoms): 623 to 3,139 s each on 32 vCPUs (AMD EPYC, Intel Xeon)."]}